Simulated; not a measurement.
{"formula": "CaWO4", "space_group": "I4_1/a", "property": "the optical frequencies, with the atoms that move in each", "method": {"name": "lattice dynamics at Γ, starting from the crystal as relaxed in vdW-DF3-opt2", "program": "VASP 6.6.1", "run_in": "vdW-DF3-opt2", "as_run": ["VASP calculated the vibrations at Γ from displacements in vdW-DF3-opt2, for the relaxed crystal."], "in_general": "The harmonic frequencies at the zone centre of the primitive cell are calculated in the ground state's own method and magnetic order, for a metal or an insulator. They leave out the longitudinal shift, anharmonicity and the rest of the zone, so they can't show that a crystal is stable. Against 15 or more crystals' measurements, r²SCAN's and HSE06's highest frequency was typically 2 or 3% off, more if soft. Our DFT code gives the force constants, or VASP the forces on displaced atoms, from which our own scripts take them. The scripts impose the crystal's symmetry and the acoustic sum rule, and find the modes."}, "notes": ["VASP calculated the vibrations at Γ from displacements in vdW-DF3-opt2, for the relaxed crystal."], "structure": {"origin_choice": 2, "cell": {"a": 5.237, "c": 11.314}, "sites": [["Ca", "4a", 0, 0.25, 0.125], ["W", "4b", 0, 0.25, 0.625], ["O", "16f", 0.1558, 0.0073, 0.7117]], "relaxed_in": "vdW-DF3-opt2", "starting_structure": "a measured one from the Crystallography Open Database"}, "values": {"lowest_optical_vibration_at_Γ_in_cm⁻¹": 80, "highest_vibration_at_Γ_without_the_longitudinal_shift_in_cm⁻¹": 900}, "notes_on_the_results": {"notes": ["Optical vibrations at Γ in cm⁻¹, each with the element that has the largest share of its kinetic energy: 80 (84% W), 117 (×2, 81% W), 137 (×2, 95% O), 172 (52% Ca), 194 (×2, 92% Ca), 200 (×2, 82% Ca), 212 (100% O), 222 (93% Ca), 231 (67% O), 262 (100% O), 275 (×2, 92% O), 299 (×2, 90% O), 322 (100% O), 326 (95% O), 390 (97% O), 397 (×2, 97% O), 426 (97% O), 433 (100% O), 770 (91% O), 779 (×2, 88% O), 786 (×2, 89% O), 822 (88% O), 894 (100% O), 900 (100% O). In a polar crystal these are the transverse frequencies.", "Each element's frequency in cm⁻¹, if one of its atoms moved in every primitive cell, all in step, with the other atoms held, as a root mean square over sites and directions: Ca 201, W 289 and O 518. The root mean square of all the frequencies at Γ, with the three acoustic ones as zero, is 446 cm⁻¹."]}, "run_times": {"this_calculation": ["VASP, vdW-DF3-opt2 forces in one displaced cell for Γ phonons, 14 runs (12 atoms, 75 k-points): 2.2 to 4.8 min each on 16 vCPUs, summing to 41 min."]}}